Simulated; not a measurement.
{"formula": "Ba3Zr2O6", "space_group": "I4/mmm", "property": "Bader charges", "method": {"name": "r²SCAN, with Bader's analysis of the density", "program": "our DFT code", "known_error": "In our tests on over 100 crystals, our DFT code's and VASP's mean charges of an element differed by 0.01 e in the median, and by about 0.3 e at most, in perchlorates, where our DFT code's match a calculation with all the electrons."}, "notes": ["Sites are numbered by element in the order of the structure's list, and are given only where an element's atoms differ by 0.05 e or more.", "A Bader charge is not an oxidation state: in a salt it's usually smaller, and in an alloy it also counts how the atoms share the space.", "Our own script averages the atoms' charges, and gives any maximum of the density on a bond between two like atoms of a non-metal or metalloid to those atoms.", "Electrons between the atoms, as in an electride, count as an atom's unless the density has a maximum there."], "caution": "The crystal's structure or ground state is in some doubt; see the notes after the results.", "structure": {"cell": {"a": 4.203, "c": 21.798}, "sites": [["Ba", "2a", 0, 0, 0], ["Ba", "4e", 0, 0, 0.185], ["Zr", "4e", 0, 0, 0.402], ["O", "4e", 0, 0, 0.3066], ["O", "8g", 0, 0.5, 0.0953]], "relaxed_in": "r²SCAN", "starting_structure": "a calculated one from the Alexandria database"}, "values": {"mean_charges_e": {"Ba": 1.44, "Zr": 2.09, "O": -1.42}, "charges_of_unlike_sites_e": {"Ba1": 1.24, "Ba2": 1.54}, "mean_basin_volumes_Å3": {"Ba": 24.6, "Zr": 15.0, "O": 14.8}}, "ground_state": {"method": "r²SCAN", "program": "our DFT code", "energy_above_hull_meV_per_atom": 102, "magnetic_order": "none"}, "notes_on_the_results": {"notes": ["The remaining notes are on the crystal's structure and ground state.", "The ground state's bands, in r²SCAN, touch or overlap only slightly, and that functional can close a real gap."]}, "run_times": {"this_property": ["Our DFT code, r²SCAN single point with Bader charges (11 atoms, 576 k-points): 18 s on 4 vCPUs (AMD EPYC)."]}}